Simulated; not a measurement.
{"formula": "BiVO4", "space_group": "I4_1/amd", "property": "the elastic constants, and the bulk, shear and Young's moduli", "method": {"name": "small strains, starting from the crystal as relaxed in BEEF-vdW", "program": "VASP 6.6.1", "run_in": "BEEF-vdW", "as_run": ["VASP strained the relaxed crystal, in BEEF-vdW."], "by_quantity": ["bulk modulus: BEEF-vdW, Hill's mean"], "in_general": "The cell is strained slightly along each independent direction, its atoms are relaxed, and the elastic constants are read from the stresses, in the ground state's own method and magnetic order. The moduli are Hill's means for a dense polycrystal at 0 K. They say how a perfect crystal gives at first, and nothing of when it yields or breaks. Our DFT code, VASP or ABINIT gives the forces and stresses, and our own scripts fit the constants to them. Outside our DFT code they also relax the atoms, and they correct VASP's stress for its cutoff."}, "notes": ["VASP strained the relaxed crystal, in BEEF-vdW."], "caution": "Some of these results are doubtful; see the notes after them.", "values": {"bulk_modulus_in_GPa": 104, "shear_modulus_in_GPa": 34, "Young's_modulus_in_GPa": 93}, "structure": {"origin_choice": 2, "cell": {"a": 7.426, "c": 6.517}, "sites": [["Bi", "4a", 0, 0.75, 0.125], ["V", "4b", 0, 0.25, 0.375], ["O", "16h", 0, 0.0698, 0.207]], "relaxed_in": "BEEF-vdW", "starting_structure": "a measured one from the Crystallography Open Database"}, "notes_on_the_results": {"notes": ["Elastic constants in GPa (atoms relaxed under strains of about 1%, x along a and y in the plane of a and b): C₁₁ = 169, C₁₂ = 37.1, C₁₃ = 77.4, C₃₃ = 247, C₄₄ = 34.6, C₆₆ = 10.4.", "A polycrystal, by Hill's mean: bulk modulus 104 GPa, shear modulus 34.5 GPa, Young's modulus 93.0 GPa, Poisson's ratio 0.35. The crystal is so anisotropic that the mean is only a rough guide, since Reuss's and Voigt's bounds put the shear modulus between 26.9 and 42.0 GPa."]}, "run_times": {"this_calculation": ["The learned potential PET-OMat, finite-difference Hessian to precondition DFT's relaxation, 4 runs (12 atoms): 9 to 10 s each on 4 vCPUs (AMD EPYC), summing to 37 s.", "VASP, BEEF-vdW relaxation in a fixed cell for the elastic constants, 4 runs (12 atoms, 5×5×5 k-mesh): from 4.1 min (3 steps) to 26 min (5 steps) on 16 vCPUs (AMD EPYC), summing to 42 min.", "Together these used 11 vCPU-hours."]}}